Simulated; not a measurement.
{"formula": "TlAg3ZrSe4", "space_group": "P-43m", "property": "relaxed structure and formation energy", "method": {"name": "r²SCAN+rVV10", "program": "our DFT code"}, "notes": ["A learned potential took the relaxation's first steps, and DFT finished it. No distortion of lower symmetry was looked for, except any that an order of spins or orbitals brings, so the crystal may be unstable against one.", "The values with spin–orbit coupling rest on a further run, with no atom moved. All the others leave it out. In our tests on six compounds, our DFT code and VASP differed by 0.01 eV per atom on average in the coupling's effect on the formation energy.", "The hull is built from a list of measured and predicted phases of these elements, in the same method. Most of those were relaxed by a learned potential and then loosely by DFT, which in a few left the potential's cell as it was.", "In our tests the cohesive energies of 22 transition metals missed by 0.4 eV per atom on average, and a compound carries its elements' errors in proportion.", "Without spin–orbit coupling, which lowers free atoms of Tl, Pb, Bi and Po, the cohesive energy is too high.", "The formation energy is relative to hcp Tl, fcc Ag, ω-Zr (lower in r²SCAN+rVV10 than its usual form) and trigonal Se.", "Our list of phases has no other structure of this formula, so none was compared.", "r²SCAN+rVV10 puts Cu's and Ag's filled d levels too high, so such a compound's gap is typically 0.6 to 1.1 eV too narrow, and can close."], "values": {"formation_energy_eV_per_atom": -0.585, "energy_above_hull_meV_per_atom": 101, "cohesive_energy_eV_per_atom": 3.77, "band_gap_eV": 1.97, "gap_is_direct": false, "least_direct_gap_eV": 2.53, "density_g_per_cm3": 5.85, "volume_Å3_per_atom": 29.51, "magnetic_order": "none", "formation_energy_with_spin_orbit_eV_per_atom": -0.567, "band_gap_with_spin_orbit_eV": 1.88, "least_direct_gap_with_spin_orbit_eV": 2.42, "dimensions_of_bonding": 3, "is_polar": false, "nearest_neighbours_Å": {"Zr–Se": 2.53, "Ag–Se": 2.71, "Tl–Se": 3.03}, "neighbours": {"Tl": "4 Se at 3.03 Å [TlSe₄ tetrahedron]", "Ag": "4 Se at 2.71 Å and 2 Zr at 3.21 Å [AgSe₄ tetrahedron, angles 99 to 115°]", "Zr": "4 Se at 2.53 Å and 6 Ag at 3.21 Å [ZrSe₄ tetrahedron]", "Se": "1 Zr at 2.53 Å, 3 Ag at 2.71 Å and 1 Tl at 3.03 Å"}, "lowest_mixture_of_other_formulas": [{"formula": "TlAgZrSe3", "space_group": "Pnma", "share_of_atoms": 0.667, "formation_energy_eV_per_atom": -0.967, "structure_is_from": "OQMD"}, {"formula": "Ag2Se", "space_group": "P2_12_12_1", "share_of_atoms": 0.333, "formation_energy_eV_per_atom": -0.125, "structure_is_from": "the Materials Project"}], "energy_above_that_mixture_meV_per_atom": 101}, "structure": {"cell": {"a": 6.428}, "sites": [["Tl", "1a", 0, 0, 0], ["Ag", "3c", 0, 0.5, 0.5], ["Zr", "1b", 0.5, 0.5, 0.5], ["Se", "4e", 0.2724, 0.2724, 0.2724]], "relaxed_in": "r²SCAN+rVV10", "before_relaxation": {"source": "a calculated one from the Open Quantum Materials Database", "space_group": "P-43m", "cell": {"a": 6.473}, "sites": [["Tl", "1a", 0, 0, 0], ["Ag", "3c", 0, 0.5, 0.5], ["Zr", "1b", 0.5, 0.5, 0.5], ["Se", "4e", 0.2723, 0.2723, 0.2723]]}}, "notes_on_the_results": {"notes": ["Through its 4 Se, Tl shares corners with 12 Ag and 4 Zr. Through its 4 Se, Ag shares edges with 2 Zr, and corners with 4 Tl and 8 Ag (Ag–Se–Ag 114°). Through its 4 Se, Zr shares edges with 6 Ag, and corners with 4 Tl.", "No moments survive from a start with parallel spins.", "The band gap is indirect, from R to X. The least direct gap lies at X."], "on_the_method": {"known_error": "On compounds with a large volume per atom in our tests, it missed measured formation enthalpies by 0.06 eV per atom and volumes by 1.7% on average. Its competing phases and elements may have used any of our builds. Put on one zero, their energies agreed within 0.13 meV per atom in nine of ten, but about one magnetic run in fifty ended in another state."}}, "run_times": {"relaxation_and_ground_state": ["The learned potential PET-MAD, first guess at the structure, which DFT may not use (9 atoms): 10 s on 4 vCPUs (AMD EPYC).", "Our DFT code, r²SCAN+rVV10 single point, 3 runs (9 atoms): from 8 s (3×3×3 k-mesh) to 14 s (128 k-points) on 4 vCPUs (Intel Xeon), summing to 36 s.", "Our DFT code, r²SCAN+rVV10 relaxation (9 atoms, 32 k-points, 5 steps): 17 s on 4 vCPUs (Intel Xeon).", "Our DFT code, r²SCAN+rVV10 single point with band energies, 2 runs (9 atoms, 32 k-points): 9 s (bands at 8 k-points) and 16 s (bands at 19 k-points) on 4 vCPUs (Intel Xeon).", "Our DFT code, r²SCAN+rVV10+SOC single point with band energies (9 atoms, 3×3×3 k-mesh, bands at 7 k-points): 26 s on 4 vCPUs (Intel Xeon).", "Together these used 7.6 vCPU-minutes."]}}